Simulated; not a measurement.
{"material": "amorphous SiO₂/largely crystalline HfO₂ with an oxide layer of 50% Dy and 50% Ra, at 3.6×10¹⁴ cations/cm²", "family": "thinner and thicker dipole layers between amorphous silica and largely crystalline hafnia", "design": {"dopant": "Ra", "codopant": "Dy", "share": 50, "cations": 4}, "added_cations_1e14_per_cm2": {"Dy": 1.81, "Ra": 1.81}, "method": "Learned potentials made this structure. NEP89 quenched the two films, and PET-MAD relaxed them, and then, with every mass set to 25 u, melted the middle of the stack at 5000 K, held it at 3200 K for 4.5 ps, cooled it to 1400 K in 9 ps and then to 100 K, and relaxed it. r²SCAN in our DFT code at 500 eV (PAW, Γ point, dipole correction) then relaxed it for up to 12 steps, towards 0.12 eV/Å. Atoms tagged 0 stayed where the potentials put them, and those tagged 2 moved as one body. The undoped stacks' and crystalline oxides' values were calculated beforehand in our DFT code, with the same PAW files. A threshold shift is the vacuum step of a blank, which is the same stack with a layer of HfO₂, less this stack's. The learned potential is poor for open 4f shells, so it melted Y in place of Dy, and only the DFT relaxation tells the two apart. There Dy is trivalent, with its 4f electrons held in the core, so their levels are left out of the gap. The blank's layer has as many cations as this one. What HSE06 adds to the blank is taken from a blank with eight. No cell was tested for whether bonds still join the silica to the hafnia.", "check_against_measurements": "At this dose the method failed its check. With La, Al and Y, mean shifts from the blank were 0.165 V off, where predicting no shift gives 0.166, though the three came out in the measured order. From the stack with no layer, which wasn't the check's zero, they were 0.05 V off. The measured values were interpolated or scaled from other doses, and the other elements and quantities are unchecked at this one. Measured with Dy alone, in other stacks: about −0.25 V from a 1 nm cap, of which an unknown share reached the interface (Van Elshocht et al., Journal of Vacuum Science and Technology B 27, 209, 2009). No measured shift was compared for Ra.", "limits": "There is no silicon channel, gate metal or fixed charge, and the layer was put at the interface by hand. The potentials have no explicit long-range electrostatics. PET-MAD's energies favour large dipoles more than r²SCAN's do, so it probably exaggerates differences between layers. The slab's free faces can set its gap. The melt's height is fixed by an assumed volume for each oxide, which the added thickness mostly repeats.", "note": "This is one small glass. Its step scatters from glass to glass by 0.6 to 1.2 V, depending on the layer, so only the mean of many is a prediction. A state's shares are as our DFT code divides it among the atoms, and another division would give other shares.", "caution": "Some of these results are doubtful; see the notes after them.", "zero_of_the_shifts": "The blank only adds HfO₂ to HfO₂, which should shift nothing, yet its vacuum step lies 0.21 ± 0.05 V from that of the stack with no layer, for an unknown cause. So the zero of these shifts is unsure by about that much, and those from the blank were mostly more negative than the measured ones.", "threshold_shift_of_all_cells_V": {"mean": -0.518, "standard_error": 0.079, "cells": 128, "mean_from_the_stack_with_no_layer": -0.305}, "r2SCAN": {"vacuum_step_hafnia_less_silica_eV": -0.668, "slab_gap_eV": 3.771, "highest_filled_state_shares": {"O": 0.94, "Si": 0.0, "Hf": 0.04, "Ra": 0.01, "Dy": 0.0}, "lowest_empty_state_shares": {"O": 0.58, "Si": 0.42, "Hf": 0.0, "Ra": 0.0, "Dy": 0.0}, "threshold_shift_V": -1.807, "largest_force_left_eV_per_angstrom": 0.649, "dopants": {"Dy": {"effective_coordination_number": 4.44, "oxygen_bond_angstrom": 2.202, "share_of_its_oxygens_on_Si": 0.6, "share_of_its_oxygens_on_Hf": 0.5}, "Ra": {"effective_coordination_number": 5.94, "oxygen_bond_angstrom": 2.744, "share_of_its_oxygens_on_Si": 0.57, "share_of_its_oxygens_on_Hf": 0.57}}, "Si_O_Si_bridges": 43, "oxygens_on_one_Si": 9, "O_O_bonds": 0}, "structure_from_the_learned_potentials": {"cell_angstrom": [10.5, 10.5, 28.0], "elements": "O O O O O O Si Si Si O O O Si O Si Si Si Si O O O O O Si O O O Si O O Si O O O Si O O O Si O O Si O O O O O Si Si O Si O O O O O Si O O Si O Si O Si Si Si O O Si O O O O Hf Hf O Hf Hf O O Hf O O O Hf O O O O O O O Hf O Hf O O O O O Hf Hf O O O Hf Hf Hf O Hf O Hf O O O Hf O Hf O O O O O Hf O O O O O Hf O O Hf O Hf O O O Hf O O Hf Hf O Ra Dy O O Ra O O O Dy", "tags": "110011000000110100011000011101011011011011000001000010111000010101010111122221121222212121222121212221222112111121121212212111122212111111112212111111111", "positions_angstrom": [[1.871, 4.217, 13.932], [3.181, 5.984, 12.521], [2.245, 6.961, 6.139], [9.739, 0.756, 5.352], [1.719, 9.62, 12.38], [1.808, 1.395, 13.974], [4.377, 3.445, 6.92], [8.325, 4.834, 6.701], [2.793, 5.748, 7.067], [3.972, 4.904, 6.288], [1.731, 2.239, 8.991], [9.006, 8.667, 5.68], [5.24, 8.714, 11.737], [4.166, 8.427, 13.0], [6.05, 4.673, 8.929], [1.272, 0.699, 12.664], [5.438, 9.182, 6.757], [8.047, 7.608, 6.477], [8.058, 1.578, 7.123], [1.704, 4.119, 11.127], [4.377, 7.963, 10.543], [2.16, 9.079, 7.89], [0.265, 2.458, 6.929], [9.608, 6.411, 8.712], [4.755, 3.789, 8.481], [7.207, 3.918, 9.858], [5.295, 3.326, 13.487], [0.31, 9.336, 11.583], [3.973, 8.956, 6.081], [0.442, 5.87, 12.505], [6.451, 1.424, 7.001], [7.775, 1.278, 10.301], [6.502, 0.969, 13.334], [10.213, 9.863, 7.56], [9.598, 6.497, 11.847], [9.858, 2.966, 10.447], [1.187, 9.284, 5.482], [5.717, 6.21, 9.325], [6.198, 2.354, 12.605], [9.506, 5.06, 7.813], [9.486, 6.1, 10.28], [1.854, 5.036, 12.514], [5.422, 9.258, 8.4], [1.712, 4.614, 7.539], [3.032, 2.526, 6.807], [6.487, 8.022, 6.35], [5.645, 2.652, 6.289], [4.642, 7.425, 9.063], [9.346, 2.083, 6.263], [3.34, 6.514, 8.38], [2.411, 8.58, 6.354], [6.914, 4.845, 7.548], [6.635, 8.256, 12.414], [8.411, 7.38, 8.086], [0.517, 9.486, 10.015], [10.14, 0.198, 12.336], [1.04, 2.79, 10.425], [0.404, 7.352, 8.483], [8.251, 6.157, 5.764], [1.647, 2.975, 7.561], [6.047, 0.08, 6.197], [3.822, 6.971, 13.717], [5.942, 1.275, 8.534], [8.197, 2.844, 10.626], [10.173, 9.781, 5.938], [6.133, 0.975, 10.137], [8.738, 3.546, 5.779], [5.494, 2.133, 11.112], [0.667, 8.96, 8.503], [7.751, 3.01, 12.214], [9.819, 8.143, 11.968], [5.654, 10.118, 10.924], [8.616, 5.548, 15.168], [1.892, 4.602, 21.115], [8.889, 4.596, 21.121], [0.14, 0.46, 20.824], [0.146, 7.185, 22.217], [7.284, 6.823, 14.222], [4.142, 9.364, 16.908], [7.143, 5.711, 20.836], [0.308, 3.194, 18.415], [7.143, 0.462, 20.83], [5.395, 6.042, 22.648], [0.125, 3.182, 20.632], [3.642, 1.932, 22.216], [10.253, 9.455, 16.86], [1.89, 0.792, 22.634], [6.974, 4.374, 17.017], [5.389, 3.23, 22.601], [1.948, 1.98, 18.068], [1.9, 8.485, 22.58], [3.659, 8.434, 20.628], [0.136, 1.934, 22.216], [8.88, 7.059, 18.472], [3.65, 7.188, 22.216], [3.629, 4.278, 16.603], [8.896, 8.483, 22.594], [8.139, 8.443, 14.646], [1.896, 6.046, 22.64], [1.884, 3.232, 22.582], [5.396, 9.847, 21.112], [0.016, 8.402, 18.492], [8.892, 0.787, 22.641], [3.645, 0.462, 20.822], [5.4, 8.484, 22.591], [6.939, 3.064, 18.528], [8.766, 0.28, 16.749], [5.395, 4.596, 21.124], [3.467, 6.651, 17.469], [3.507, 3.091, 18.41], [0.195, 4.51, 16.806], [5.344, 5.748, 17.313], [5.387, 0.787, 22.639], [0.825, 7.033, 17.286], [1.981, 4.413, 18.982], [7.139, 1.934, 22.223], [4.177, 1.519, 16.184], [8.891, 9.846, 21.114], [1.538, 1.606, 11.386], [8.898, 6.04, 22.645], [3.65, 3.183, 20.635], [8.806, 9.627, 18.989], [3.647, 5.709, 20.831], [5.439, 0.423, 17.308], [5.166, 1.9, 18.715], [5.312, 4.434, 18.918], [7.185, 1.605, 17.231], [8.883, 3.23, 22.599], [7.138, 3.18, 20.638], [1.894, 9.851, 21.108], [5.442, 9.659, 19.031], [0.142, 5.708, 20.83], [3.797, 8.341, 18.548], [9.822, 1.807, 17.468], [8.7, 5.534, 17.134], [8.845, 4.15, 18.852], [1.922, 9.214, 18.901], [7.024, 9.62, 16.935], [1.987, 5.798, 16.394], [5.513, 7.105, 18.793], [0.14, 8.433, 20.631], [7.148, 7.187, 22.223], [7.183, 8.286, 18.434], [7.149, 8.432, 20.633], [1.983, 10.236, 16.0], [3.614, 2.948, 14.688], [8.296, 6.062, 12.623], [6.97, 6.863, 16.751], [9.607, 3.279, 14.308], [5.208, 6.435, 14.44], [2.628, 6.944, 14.856], [8.977, 0.742, 14.882], [8.04, 10.006, 13.261]]}, "structure_after_r2SCAN": {"cell_angstrom": [10.5, 10.5, 28.0], "elements": "O O O O O O Si Si Si O O O Si O Si Si Si Si O O O O O Si O O O Si O O Si O O O Si O O O Si O O Si O O O O O Si Si O Si O O O O O Si O O Si O Si O Si Si Si O O Si O O O O Hf Hf O Hf Hf O O Hf O O O Hf O O O O O O O Hf O Hf O O O O O Hf Hf O O O Hf Hf Hf O Hf O Hf O O O Hf O Hf O O O O O Hf O O O O O Hf O O Hf O Hf O O O Hf O O Hf Hf O Ra Dy O O Ra O O O Dy", "tags": "110011000000110100011000011101011011011011000001000010111000010101010111122221121222212121222121212221222112111121121212212111122212111111112212111111111", "positions_angstrom": [[1.659, 4.131, 13.501], [3.223, 5.928, 12.384], [2.245, 6.961, 6.139], [9.739, 0.756, 5.352], [1.592, 9.785, 12.363], [1.604, 1.405, 14.041], [4.377, 3.445, 6.92], [8.325, 4.834, 6.701], [2.793, 5.748, 7.067], [3.972, 4.904, 6.288], [1.731, 2.239, 8.991], [9.006, 8.667, 5.68], [5.12, 8.766, 11.744], [4.024, 8.389, 12.965], [6.05, 4.673, 8.929], [1.12, 0.875, 12.643], [5.438, 9.182, 6.757], [8.047, 7.608, 6.477], [8.058, 1.578, 7.123], [1.566, 4.33, 10.81], [4.345, 7.951, 10.531], [2.16, 9.079, 7.89], [0.265, 2.458, 6.929], [9.608, 6.411, 8.712], [4.755, 3.789, 8.481], [7.179, 3.892, 9.845], [5.026, 3.49, 13.323], [0.222, 9.482, 11.502], [3.973, 8.956, 6.081], [0.478, 6.133, 12.337], [6.451, 1.424, 7.001], [7.661, 1.223, 10.393], [6.077, 1.062, 13.344], [10.213, 9.863, 7.56], [9.548, 6.647, 11.77], [9.764, 2.933, 10.446], [1.187, 9.284, 5.482], [5.723, 6.215, 9.312], [5.944, 2.45, 12.556], [9.506, 5.06, 7.813], [9.416, 6.093, 10.25], [1.785, 5.14, 12.258], [5.422, 9.258, 8.4], [1.712, 4.614, 7.539], [3.032, 2.526, 6.807], [6.487, 8.022, 6.35], [5.645, 2.652, 6.289], [4.641, 7.42, 9.062], [9.346, 2.083, 6.263], [3.34, 6.514, 8.38], [2.411, 8.58, 6.354], [6.914, 4.845, 7.548], [6.534, 8.446, 12.448], [8.411, 7.38, 8.086], [0.577, 9.598, 9.96], [10.041, 0.376, 12.15], [0.971, 2.877, 10.36], [0.404, 7.352, 8.483], [8.251, 6.157, 5.764], [1.647, 2.975, 7.561], [6.047, 0.08, 6.197], [3.76, 6.88, 13.654], [5.942, 1.275, 8.534], [8.106, 2.807, 10.652], [10.173, 9.781, 5.938], [6.009, 0.996, 10.14], [8.738, 3.546, 5.779], [5.349, 2.204, 11.019], [0.667, 8.96, 8.503], [7.569, 2.974, 12.21], [9.703, 8.294, 11.765], [5.452, 10.176, 10.914], [8.882, 6.151, 14.967], [1.855, 5.02, 20.696], [8.852, 5.014, 20.702], [0.104, 0.878, 20.405], [0.109, 7.603, 21.798], [7.368, 7.251, 14.173], [4.149, 9.668, 16.467], [7.107, 6.129, 20.418], [0.213, 3.431, 18.149], [7.107, 0.88, 20.412], [5.358, 6.46, 22.229], [0.088, 3.6, 20.214], [3.605, 2.35, 21.798], [10.311, 10.061, 16.519], [1.854, 1.21, 22.215], [7.11, 4.815, 16.633], [5.352, 3.648, 22.182], [1.791, 2.329, 17.998], [1.864, 8.903, 22.161], [3.623, 8.852, 20.209], [0.1, 2.352, 21.797], [8.791, 7.56, 18.238], [3.614, 7.605, 21.797], [3.534, 4.525, 16.251], [8.859, 8.901, 22.175], [8.328, 8.855, 14.369], [1.86, 6.464, 22.221], [1.847, 3.65, 22.164], [5.359, 10.265, 20.693], [-0.042, 8.878, 18.08], [8.855, 1.205, 22.222], [3.608, 0.88, 20.403], [5.364, 8.902, 22.172], [7.09, 3.375, 18.012], [8.642, 0.706, 16.477], [5.358, 5.014, 20.705], [3.392, 6.989, 17.198], [3.551, 3.273, 18.0], [0.126, 4.605, 16.451], [5.351, 6.068, 16.84], [5.35, 1.205, 22.22], [0.46, 7.236, 16.951], [1.909, 4.869, 18.443], [7.103, 2.351, 21.804], [3.84, 1.922, 16.276], [8.854, 10.264, 20.695], [1.526, 1.85, 11.458], [8.862, 6.458, 22.226], [3.613, 3.601, 20.216], [8.753, 10.077, 18.57], [3.611, 6.127, 20.413], [5.344, 0.8, 16.942], [5.274, 2.215, 18.429], [5.302, 4.73, 18.416], [6.891, 2.049, 16.489], [8.846, 3.648, 22.18], [7.101, 3.598, 20.219], [1.857, 10.269, 20.689], [5.404, 10.027, 18.622], [0.105, 6.126, 20.412], [3.784, 8.7, 18.144], [9.06, 2.299, 17.741], [8.903, 6.048, 16.916], [8.857, 4.736, 18.569], [1.894, 9.481, 18.452], [7.004, 10.017, 16.544], [1.88, 5.858, 16.498], [5.504, 7.45, 18.333], [0.103, 8.851, 20.212], [7.111, 7.605, 21.804], [7.109, 8.684, 18.05], [7.113, 8.85, 20.214], [1.95, 9.458, 15.154], [3.319, 3.044, 14.505], [8.248, 6.223, 12.55], [7.0, 7.284, 16.349], [9.471, 3.783, 14.061], [5.145, 6.533, 14.499], [2.494, 6.803, 14.691], [8.878, 1.212, 14.61], [7.91, 10.449, 13.11]]}, "notes_on_the_results": {"known_limit": "Where our DFT code holds a lanthanide's 4f shell in the core, it uses pslibrary's PAW files with an added f projector. That projector was set by agreement with VASP, so a repeat in VASP isn't wholly independent. "}, "run_times": ["melt and quench of 2 cells with the learned potential PET-MAD, 64 runs (153 atoms): 2,595 to 5,361 s each on 4 vCPUs (AMD EPYC, Intel Xeon).", "r²SCAN relaxation in our DFT code, 128 runs (153 atoms): 208 to 2,687 s each on 16 vCPUs (AMD EPYC, Intel Xeon).", "HSE06 single point in our DFT code, 4 runs (153 atoms): 413 to 945 s each on 16 vCPUs (AMD EPYC, Intel Xeon)."]}